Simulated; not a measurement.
{"formula": "C8H22Al2F2N2O8P2", "space_group": "P-1", "property": "electric field gradients and quadrupole couplings", "method": {"name": "r²SCAN+rVV10", "program": "dft", "known_error": "In our tests on 74 crystals, 83 quadrupole couplings of various elements lay typically 10% from the measured ones, and within 25% four times in five, though small ones can be far off."}, "notes": ["The gradients are for atoms at rest. Vzz is the tensor's principal value of largest size. A coupling is the size of eQVzz/h, for the isotope's tabulated quadrupole moment Q (Stone, IAEA, INDC(NDS)-0833, 2021). A site's number counts its element's sites in the structure's order.", "Our tests had no ²H, and no ¹⁴N in a molecule. Where water or a CH₃, NH₃ or NH₄ group turns, a measured coupling is an average, and can be far smaller.", "The remaining notes are on the crystal's structure and ground state.", "The gap in r²SCAN+rVV10 is typically 20 to 30% too narrow, by our tests."], "values": {"sites": {"N": {"Vzz_1e21_V_per_m2": 2.81, "asymmetry": 0.76, "isotope": "14N", "quadrupole_coupling_size_MHz": 1.39, "highest_NQR_line_MHz": 1.3}, "H1": {"Vzz_1e21_V_per_m2": 2.35, "asymmetry": 0.05, "isotope": "2H", "quadrupole_coupling_size_MHz": 0.162, "highest_NQR_line_MHz": 0.124}, "H2": {"Vzz_1e21_V_per_m2": 2.77, "asymmetry": 0.04, "isotope": "2H", "quadrupole_coupling_size_MHz": 0.191, "highest_NQR_line_MHz": 0.146}, "H3": {"Vzz_1e21_V_per_m2": 2.63, "asymmetry": 0.08, "isotope": "2H", "quadrupole_coupling_size_MHz": 0.182, "highest_NQR_line_MHz": 0.14}, "H4": {"Vzz_1e21_V_per_m2": 2.77, "asymmetry": 0.04, "isotope": "2H", "quadrupole_coupling_size_MHz": 0.191, "highest_NQR_line_MHz": 0.145}, "H5": {"Vzz_1e21_V_per_m2": 2.81, "asymmetry": 0.04, "isotope": "2H", "quadrupole_coupling_size_MHz": 0.194, "highest_NQR_line_MHz": 0.148}, "H6": {"Vzz_1e21_V_per_m2": 2.62, "asymmetry": 0.07, "isotope": "2H", "quadrupole_coupling_size_MHz": 0.181, "highest_NQR_line_MHz": 0.139}, "H7": {"Vzz_1e21_V_per_m2": 2.66, "asymmetry": 0.07, "isotope": "2H", "quadrupole_coupling_size_MHz": 0.184, "highest_NQR_line_MHz": 0.141}, "H8": {"Vzz_1e21_V_per_m2": 2.28, "asymmetry": 0.07, "isotope": "2H", "quadrupole_coupling_size_MHz": 0.158, "highest_NQR_line_MHz": 0.121}, "H9": {"Vzz_1e21_V_per_m2": 2.85, "asymmetry": 0.04, "isotope": "2H", "quadrupole_coupling_size_MHz": 0.197, "highest_NQR_line_MHz": 0.15}, "H10": {"Vzz_1e21_V_per_m2": 2.75, "asymmetry": 0.03, "isotope": "2H", "quadrupole_coupling_size_MHz": 0.19, "highest_NQR_line_MHz": 0.144}, "H11": {"Vzz_1e21_V_per_m2": 2.84, "asymmetry": 0.03, "isotope": "2H", "quadrupole_coupling_size_MHz": 0.196, "highest_NQR_line_MHz": 0.149}, "Al": {"Vzz_1e21_V_per_m2": -0.97, "asymmetry": 0.15, "Vzz_axis": "at 15° to its shortest bond (to F)", "isotope": "27Al", "quadrupole_coupling_size_MHz": 3.43, "highest_NQR_line_MHz": 1.02}, "C1": {"Vzz_1e21_V_per_m2": 3.24, "asymmetry": 0.41}, "C2": {"Vzz_1e21_V_per_m2": 3.99, "asymmetry": 0.14}, "C3": {"Vzz_1e21_V_per_m2": 0.95, "asymmetry": 0.53}, "C4": {"Vzz_1e21_V_per_m2": 0.85, "asymmetry": 0.53}, "P": {"Vzz_1e21_V_per_m2": -3.56, "asymmetry": 0.25}, "O1": {"Vzz_1e21_V_per_m2": 9.96, "asymmetry": 0.15, "isotope": "17O", "quadrupole_coupling_size_MHz": 6.16, "highest_NQR_line_MHz": 1.84}, "O2": {"Vzz_1e21_V_per_m2": 9.94, "asymmetry": 0.13, "isotope": "17O", "quadrupole_coupling_size_MHz": 6.15, "highest_NQR_line_MHz": 1.84}, "O3": {"Vzz_1e21_V_per_m2": 7.78, "asymmetry": 0.38, "isotope": "17O", "quadrupole_coupling_size_MHz": 4.82, "highest_NQR_line_MHz": 1.41}, "O4": {"Vzz_1e21_V_per_m2": 9.77, "asymmetry": 0.23, "isotope": "17O", "quadrupole_coupling_size_MHz": 6.05, "highest_NQR_line_MHz": 1.79}, "F": {"Vzz_1e21_V_per_m2": 5.72, "asymmetry": 0.11}}}, "structure": {"cell": {"a": 4.975, "b": 9.104, "c": 10.513, "alpha": 64.81, "beta": 85.12, "gamma": 77.54}, "sites": [["N", "2i", 0.0476, 0.3635, 0.1926], ["H", "2i", 0.1058, 0.7023, 0.7986], ["H", "2i", -0.0358, 0.1468, 0.4624], ["H", "2i", 0.138, 0.5941, 0.0589], ["H", "2i", 0.1743, 0.2183, 0.5413], ["H", "2i", 0.1958, 0.5169, 0.5449], ["H", "2i", 0.2181, 0.413, 0.929], ["H", "2i", 0.2311, 0.4499, 0.3107], ["H", "2i", 0.2403, 0.2967, 0.1816], ["H", "2i", 0.2342, 0.3872, 0.7258], ["H", "2i", 0.3195, 0.1374, 0.4186], ["H", "2i", 0.3756, 0.5698, 0.6505], ["Al", "2i", 0.2938, 0.8835, 0.1769], ["C", "2i", 0.0114, 0.48, 0.9363], ["C", "2i", 0.0644, 0.3831, 0.3269], ["C", "2i", 0.1362, 0.2105, 0.4441], ["C", "2i", 0.2013, 0.5156, 0.6486], ["P", "2i", 0.2981, 0.8983, 0.8746], ["O", "2i", 0.0186, 0.0513, 0.1413], ["O", "2i", 0.3701, 0.8353, 0.032], ["O", "2i", 0.4031, 0.7628, 0.8262], ["O", "2i", 0.4202, 0.0545, 0.7903], ["F", "2i", 0.23, 0.715, 0.3131]], "relaxed_in": "r²SCAN+rVV10", "starting_structure": "a measured one from the Crystallography Open Database"}, "ground_state": {"method": "r²SCAN+rVV10", "program": "dft", "energy_above_hull_meV_per_atom": 66, "magnetic_order": "none"}, "notes_on_the_results": {"notes": ["By Löwdin's projections, Al's p orbital along the axis of Vzz holds 0.34 electrons, and the two across it 0.37 each on average. These counts move charge from anions to cations, so they compare only between sites with like neighbours, and to about 0.03 electron. In our tests an imbalance of under 0.2 electron followed the gradient poorly.", "The remaining notes are on the crystal's structure and ground state.", "Its volume ends 5% smaller than in the measured structure from which it began. The calculation leaves out thermal and zero-point expansion."]}, "run_times": {"this_property": ["r²SCAN+rVV10 single point with electric field gradients (46 atoms, 112 k-points): 20 s on 16 vCPUs (AMD EPYC).", "r²SCAN+rVV10 single point (46 atoms, 112 k-points): 39 s on 16 vCPUs (AMD EPYC).", "Together these used 16 vCPU-minutes."]}}